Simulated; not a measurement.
{"formula": "Tl3InNp2S6", "space_group": "C2/m", "property": "band gap", "method": {"name": "HSE06, without phonons or spin–orbit coupling", "program": "dft", "known_error": "We have no test on such magnets, and in our tests on four magnetic dioxides of actinides HSE06 missed the measured gap by 0.3 eV on average."}, "notes": ["The least direct gap is taken within one spin.", "Spin–orbit coupling, which is left out, may narrow or close this gap.", "In our tests on 202 insulators with thallium, it took 0.15 eV off the gap in the median, and up to 1.0.", "HSE06's band edges were sought on its k-mesh, at points where the ground state's bands lie at or near their edges, and where its own levels pointed to a narrower gap. So a place that symmetry doesn't fix is usually taken from those bands, and is only rough.", "HSE06 with spin–orbit coupling isn't set up here for magnets.", "Coordinates of k are in the reciprocal axes of the conventional cell.", "The remaining notes are on the crystal's structure and ground state.", "A partly filled 5f shell has several states in r²SCAN, and a calculation can end in one that is up to 0.1 eV per atom above the lowest, with another gap and another ranking of the magnetic orders.", "The ground state's moments on neptunium are the spins alone, without the orbital moments that spin–orbit coupling brings. The real moments on neptunium, and their order, may be quite different, or they may vanish.", "r²SCAN puts the filled 5f levels of neptunium too high and the empty ones too low, which can close a gap, and then makes its magnetic order unreliable.", "r²SCAN+rVV10 can give a metal moments that are too large, or that the real one lacks, and can choose the wrong order."], "caution": "The crystal's structure or ground state is in some doubt; see the notes after the results.", "values": {"band_gap_eV": 0.76, "gap_type": "indirect", "valence_top_at": "zone-boundary point k = (0, 0, 0.5)", "conduction_bottom_at": "near k = (0.33, 1, −0.4)", "least_direct_gap_eV": 0.99, "least_direct_gap_at": "zone-boundary point k = (0, 0, 0.5)", "band_gap_with_spin_orbit_eV": null}, "structure": {"cell": {"a": 7.017, "b": 12.13, "c": 7.758, "beta": 107.63}, "sites": [["Tl", "2a", 0, 0, 0], ["Tl", "4g", 0, 0.3295, 0], ["In", "2d", 0, 0.5, 0.5], ["Np", "4h", 0, 0.1659, 0.5], ["S", "4i", 0.2481, 0, 0.7049], ["S", "8j", 0.2751, 0.159, 0.3027]], "relaxed_in": "r²SCAN+rVV10", "starting_structure": "a calculated one from the Alexandria database"}, "ground_state": {"method": "r²SCAN+rVV10", "program": "dft", "energy_above_hull_meV_per_atom": 45, "band_gap_eV": 0.0, "band_gap_with_spin_orbit_eV": 0.0, "magnetic_order": "ferromagnetic", "kind_of_order_is_decided_in_this_method": false}, "notes_on_the_results": {"notes": ["Both edges belong to the majority spin.", "The structure was relaxed as a metal's, since r²SCAN+rVV10 leaves it no gap.", "The remaining notes are on the crystal's structure and ground state.", "The magnetic order is undecided, since the lowest states are too close to rank with confidence.", "The gap depends on the order: in r²SCAN+rVV10 and on the same k-points, another state, with opposed spins and no net moment, has a gap that is 0.07 eV wider.", "The ground state's bands, in r²SCAN+rVV10, touch or overlap only slightly, and that functional can close a real gap.", "Spin–orbit coupling takes the ground state's density of states at the Fermi level from 0.03 to 0.20 per eV per atom."]}, "run_times": {"this_property": ["HSE06 single point with band energies, 2 runs (12 atoms, 48 k-points, spin-polarised): 7.0 min (bands at 7 k-points) and 9.3 min (bands at 5 k-points) on 16 vCPUs (Intel Xeon).", "HSE06 single point with band energies (12 atoms, 48 k-points, bands at 7 k-points, spin-polarised): 7.5 min on 32 vCPUs (Intel Xeon).", "PBEsol+U single point, 2 runs (12 atoms, 8 k-points, spin-polarised): 16 s to 2.6 min each on 4 vCPUs (Intel Xeon).", "PBEsol+U search for the lowest filling of the orbitals (12 atoms, 8 k-points, spin-polarised, light settings): 3.4 min on 4 vCPUs (Intel Xeon).", "Together these used 8.8 vCPU-hours."]}}